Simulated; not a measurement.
{"formula": "CuZnGaSe3", "space_group": "Cm", "property": "point defect", "of": {"defect": "Mg on Cu's site"}, "method": {"name": "r²SCAN supercell at one k-point, searched from several starting structures in PBEsol, corrected for its size, and set against HSE06's band edges", "program": "VASP 6.6.1, with our DFT code for the band edges and the permittivity, and pydefect 0.10.1 for the correction", "known_error": "Twenty donors' levels were 0.15 eV from measured ones on average, but the seven deeper than 0.1 eV were 0.4 off and the worst 1.4; formation energies were 0.5 eV off for Schottky and Frenkel pairs, nearly all in halides, and a like calculation of neutral oxygen vacancies was 0.8 eV off."}, "notes": ["Charges from +1 to −1 were calculated, in a supercell of 48 atoms whose images lie 9.7 Å apart. There, at one mean-value k-point, away from Γ, VASP relaxed nine defect structures with PBEsol, and then, with r²SCAN, the best at each charge that the defect held. A relaxation stops, often at its first step in the second functional, once it is predicted to gain under 4 meV more in the first or 8 meV in the second, and that gain is counted. One that runs out of steps may have up to 50 meV left. The size correction (after Kumagai and Oba) uses a static permittivity of 10.3 to 10.9 by axis, from our DFT code's perturbation theory with r²SCAN. That functional gives this crystal a direct gap of only 0.43 eV, so the permittivity is a rough one, from a coarse k-mesh that avoids the points of high symmetry.", "Only the nearest neighbours are listed, so longer bonds may be left out.", "The remaining notes are on the crystal's structure and ground state.", "r²SCAN puts Cu's and Ag's filled d levels too high, so such a compound's gap is typically 0.6 to 1.1 eV too narrow, and can close."], "caution": "Some of these results are doubtful; see the notes after them.", "values": {"host_band_gap_eV": 1.19, "stable_charges": [1, 0], "transition_levels": [{"charges": "+1/0", "above_valence_band_eV": 1.18, "below_conduction_band_eV": 0.01, "kind": "shallow donor"}], "formation_energy_with_fermi_level_at_valence_band_top_eV": {"+1": -0.21, "0": 0.97}, "formation_energy_with_fermi_level_in_mid_gap_eV": 0.39, "growth_for_these_energies": {"favours_the_defect": "most", "chemical_potentials_from_elements_at_0_K_eV": {"Mg": -2.05, "Cu": 0.0}, "in_equilibrium_with": ["the phases into which the crystal would decompose, in its place", "elemental Cu", "solid ZnSe from the Materials Project", "solid CuGaSe₂ from the Materials Project", "solid MgSe from the Materials Project", "solid ZnGa₂Se₄ from the Materials Project"]}}, "structure": {"cell": {"a": 13.153, "b": 3.971, "c": 5.63, "beta": 115.33}, "sites": [["Cu", "2a", 0, 0, 0], ["Zn", "2a", 0.3358, 0, 0.3422], ["Ga", "2a", 0.6635, 0, 0.6838], ["Se", "2a", 0.1636, 0, 0.4212], ["Se", "2a", 0.4996, 0, 0.763], ["Se", "2a", 0.8347, 0, 0.0857]], "relaxed_in": "r²SCAN", "starting_structure": "a calculated one from the Materials Project"}, "ground_state": {"method": "r²SCAN", "program": "our DFT code", "energy_above_hull_meV_per_atom": 15, "magnetic_order": "none"}, "notes_on_the_results": {"notes": ["Aligned by the mean electrostatic potential, HSE06's valence-band top lies 0.56 eV below r²SCAN's, and its conduction-band bottom 0.20 eV above r²SCAN's, whose gap is 0.43 eV with the supercell's settings. Unless it is said below, a deep level stays put while those edges move, so its depth changes by that edge's shift.", "The level (+1/0) is shallow: no deeper state of its electron was found by a search that began in PBEsol, and a hydrogen-like model with a calculated band mass of 0.12 free-electron masses binds it by roughly 0.014 eV.", "At a charge of +1, it has 4 Se at 2.51 to 2.56 Å, where Cu had 4 Se at 2.39 to 2.43 Å.", "These energies put the crystal 15 meV per atom above its competing phases of other formulas, which is within the functional's error, so it is taken as level with them, which narrows the chemical potentials' range or fixes them.", "At a charge of −1 the extra electrons spread widely from each of the search's usual starting structures that settled in PBEsol, whose conduction band lies too low. So three distorted starting structures were relaxed again at a k-point where that band lies 0.19 eV higher. The lowest structure that kept those electrons localised was relaxed in r²SCAN at the usual k-point, and kept them there too.", "With the Fermi level at the valence-band top, the formation energy is 3.18 eV at a charge of −1. By these runs that charge is never stable, and in a larger cell the defect may not keep it.", "With the Fermi level less than 0.21 eV above the valence-band top its energy is below zero, so it would form until it had pushed the Fermi level back."]}, "run_times": {"this_property": ["Our DFT code, r²SCAN single point (6 atoms, 64 k-points): 9 s on 4 vCPUs (AMD EPYC).", "Our DFT code, HSE06 single point with band energies (6 atoms, 135 k-points, bands at 3 k-points): 2.0 min on 16 vCPUs (AMD EPYC).", "Our DFT code, r²SCAN single point with band energies (6 atoms, 135 k-points, bands at 4 k-points): 13 s on 4 vCPUs (AMD EPYC).", "Our DFT code, r²SCAN DFPT permittivity and Born charges with their ground state (6 atoms, 72 k-points): 1.7 min on 16 vCPUs (AMD EPYC).", "Our DFT code, r²SCAN DFPT Γ-point phonons with their ground state (6 atoms, 72 k-points): 6.8 min on 16 vCPUs (AMD EPYC).", "pydefect, finite-size charge corrections, 12 runs: 2 to 4 s each on 4 vCPUs, summing to 36 s.", "Its runs, timed or not, include those on the perfect crystal, and any on an element, but not those behind its hull of competing phases."]}}